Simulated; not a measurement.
{"material": "amorphous SiO₂/largely crystalline HfO₂ with an oxide layer of 75% Ti and 25% Hg", "family": "dipole layers between amorphous silica and largely crystalline hafnia", "design": {"dopant": "Ti", "codopant": "Hg", "share": 25}, "added_cations_1e14_per_cm2": {"Hg": 1.81, "Ti": 5.44}, "method": "Learned potentials made this structure. NEP89 quenched the two films, and PET-MAD relaxed them, and then, with every mass set to 25 u, melted the middle of the stack at 5000 K, held it at 3200 K for 4.5 ps, cooled it to 1400 K in 9 ps and then to 100 K, and relaxed it. r²SCAN at 500 eV (PAW, Γ point, dipole correction) then relaxed it for up to 12 steps, towards 0.12 eV/Å. Atoms tagged 0 stayed where the potentials put them, and those tagged 2 moved as one body. The undoped stacks' and crystalline oxides' values were calculated beforehand in the DFT code, with the same PAW files. A threshold shift is the vacuum step of a blank, which is the same stack with a layer of HfO₂, less this stack's.", "check_against_measurements": "This method missed its check: for six elements, differences between mean shifts were 0.32 V off, where 0.25 was allowed and predicting no change gives 0.44. That supports a large change's direction, and not its size. The other quantities are unchecked. No measured shift was compared for Hg. Measured with Ti alone, in other stacks: about +0.25 V for 1 nm of its oxide (Maeng et al., Applied Physics Letters 96, 082905, 2010).", "limits": "There is no silicon channel, gate metal or fixed charge, and the layer was put at the interface by hand. The potentials have no explicit long-range electrostatics. PET-MAD's energies favour large dipoles more than r²SCAN's do, so it probably exaggerates differences between layers. The slab's free faces can set its gap. The melt's height is fixed by an assumed volume for each oxide, which the added thickness mostly repeats.", "note": "This is one small glass. Its step scatters from glass to glass by 0.6 to 1.2 V, depending on the layer, so only the mean of many is a prediction. A state's shares are as the DFT code divides it among the atoms, and another division would give other shares.", "zero_of_the_shifts": "The blank only adds HfO₂ to HfO₂, which should shift nothing, yet its vacuum step lies 0.26 ± 0.05 V from that of the stack with no layer, for an unknown cause. So the zero of these shifts is unsure by about that much, and those from the blank were mostly more negative than the measured ones.", "threshold_shift_of_all_cells_V": {"mean": -0.39, "standard_error": 0.068, "cells": 112, "mean_from_the_stack_with_no_layer": -0.12}, "r2SCAN": {"vacuum_step_hafnia_less_silica_eV": -0.862, "slab_gap_eV": 1.891, "highest_filled_state_shares": {"Si": 0.0, "O": 0.96, "Hf": 0.04, "Ti": 0.0, "Hg": 0.0}, "lowest_empty_state_shares": {"Si": 0.0, "O": 0.41, "Hf": 0.04, "Ti": 0.08, "Hg": 0.47}, "threshold_shift_V": 0.011, "largest_force_left_eV_per_angstrom": 1.278, "dopants": {"Hg": {"effective_coordination_number": 2.44, "oxygen_bond_angstrom": 2.146, "share_of_its_oxygens_on_Si": 0.2, "share_of_its_oxygens_on_Hf": 1.0}, "Ti": {"effective_coordination_number": 4.86, "oxygen_bond_angstrom": 1.919, "share_of_its_oxygens_on_Si": 0.05, "share_of_its_oxygens_on_Hf": 0.82}}, "Si_O_Si_bridges": 45, "oxygens_on_one_Si": 6, "O_O_bonds": 0}, "structure_from_the_learned_potentials": {"cell_angstrom": [10.5, 10.5, 29.0], "elements": "Si O Si O O O O O O Si O O O O Si Si O Si O Si O O O O Si O Si Si O O Si O O Si Si Si O O O Si O Si O O O Si Si Si Si O O O O O O O O O O O Si Si O O Si O O Si O O O O O O O Hf Hf O O Hf O O O Hf O O Hf O Hf O O Hf O Hf O O Hf Hf O O Hf O O Hf O O O O Hf Hf Hf O O O O O Hf O Hf O O O O O O O O Hf Hf O O O Hf Hf Hf O O O O O O Hf Hf O O O Ti Ti O Hg O Ti O Hg O Ti Ti O O O O O Ti O O O", "tags": "0001010000110101000111100111100111110110010100100001100100011101111000111121211111212121212121111122121121212222111221222221121112212212122212221111111111111111111111", "positions_angstrom": [[9.522, 5.212, 6.457], [1.116, 10.161, 7.667], [8.882, 2.516, 6.45], [1.738, 9.898, 11.778], [2.77, 6.05, 5.624], [8.402, 3.338, 12.769], [8.828, 3.955, 5.673], [6.67, 3.954, 9.023], [2.35, 8.626, 5.742], [1.227, 9.735, 6.077], [0.016, 8.042, 12.459], [9.263, 5.744, 12.442], [7.623, 1.512, 6.183], [4.388, 7.918, 10.338], [9.323, 7.994, 6.396], [3.39, 4.411, 9.174], [2.025, 3.406, 5.362], [4.542, 7.228, 8.907], [2.175, 1.933, 7.412], [2.846, 0.474, 11.241], [8.588, 1.508, 10.65], [0.75, 1.898, 9.517], [2.308, 1.977, 11.573], [5.944, 7.46, 8.088], [6.15, 8.318, 6.708], [4.227, 0.211, 12.014], [9.118, 7.3, 12.035], [10.066, 8.153, 9.472], [2.817, 0.344, 9.586], [8.635, 5.38, 7.824], [1.447, 2.0, 5.955], [7.097, 10.241, 10.787], [6.072, 2.265, 10.918], [6.511, 8.171, 13.606], [9.299, 4.245, 11.808], [1.309, 2.909, 10.706], [1.71, 0.561, 5.234], [4.208, 3.057, 9.418], [5.199, 7.986, 12.683], [3.375, 7.465, 6.192], [9.518, 6.581, 5.614], [7.17, 1.256, 11.535], [7.717, 8.217, 6.289], [4.364, 5.671, 9.382], [3.365, 7.484, 7.818], [2.111, 4.739, 6.338], [1.377, 8.334, 11.621], [8.258, 4.146, 8.799], [6.875, 0.624, 7.349], [3.033, 4.495, 7.633], [9.944, 7.774, 7.902], [3.459, 1.261, 18.264], [0.256, 3.545, 11.731], [5.924, 9.937, 6.801], [8.842, 2.826, 8.048], [9.747, 9.705, 9.871], [4.935, 7.755, 5.737], [0.576, 4.932, 6.836], [10.242, 9.147, 5.708], [1.066, 7.921, 10.058], [8.404, 0.078, 9.816], [5.751, 2.697, 9.411], [5.98, 1.523, 8.341], [9.009, 7.329, 10.395], [4.16, 7.175, 11.804], [8.86, 4.386, 10.255], [7.904, 8.115, 12.715], [1.67, 0.915, 8.565], [10.326, 1.927, 6.078], [8.086, 10.448, 8.194], [2.063, 4.224, 10.073], [2.602, 7.449, 12.18], [10.387, 8.161, 18.169], [1.232, 0.001, 17.89], [1.462, 4.654, 23.761], [10.162, 4.044, 19.535], [8.467, 6.099, 22.231], [3.608, 3.516, 16.966], [4.934, 3.281, 19.535], [10.24, 9.891, 19.441], [3.37, 8.326, 18.486], [1.571, 5.773, 20.205], [6.71, 2.263, 21.755], [8.723, 7.046, 18.627], [1.455, 2.21, 23.698], [1.443, 8.75, 19.962], [3.21, 3.506, 23.337], [1.39, 0.772, 20.153], [6.712, 3.513, 23.342], [6.292, 3.758, 17.458], [4.965, 9.904, 23.758], [3.239, 4.306, 19.902], [10.208, 7.506, 21.74], [2.998, 10.123, 19.511], [3.105, 4.518, 14.735], [8.359, 4.538, 15.478], [6.858, 10.104, 19.612], [6.698, 4.41, 19.468], [6.715, 10.233, 21.944], [8.467, 9.911, 23.756], [1.557, 7.115, 18.65], [3.215, 4.977, 21.946], [8.562, 0.679, 20.157], [4.968, 7.1, 18.466], [10.211, 10.232, 21.934], [6.865, 6.035, 18.207], [3.209, 2.256, 21.75], [4.929, 0.038, 20.196], [4.965, 0.847, 22.236], [10.214, 8.76, 23.324], [1.462, 0.844, 22.223], [10.203, 2.26, 21.744], [5.066, 1.76, 15.798], [1.919, 6.604, 16.581], [8.499, 8.679, 19.786], [8.463, 2.218, 23.707], [4.965, 6.095, 22.234], [4.224, 2.605, 13.487], [3.216, 8.758, 23.328], [6.725, 7.511, 21.749], [3.218, 7.504, 21.745], [3.216, 10.229, 21.937], [4.959, 4.656, 23.766], [8.197, 1.851, 16.003], [1.66, 3.322, 19.304], [1.464, 7.463, 23.693], [8.424, 5.619, 20.154], [6.967, 5.764, 16.076], [7.569, 3.03, 14.56], [8.474, 7.467, 23.706], [6.714, 4.983, 21.952], [5.04, 5.864, 20.128], [8.462, 0.851, 22.229], [1.464, 6.09, 22.227], [4.945, 0.562, 13.855], [4.957, 2.213, 23.711], [6.172, 8.616, 18.506], [4.97, 7.464, 23.704], [8.464, 4.661, 23.762], [10.213, 4.977, 21.942], [3.259, 5.631, 18.395], [6.72, 8.761, 23.334], [10.21, 3.507, 23.334], [1.465, 9.904, 23.748], [4.844, 6.367, 16.529], [6.159, 9.562, 14.338], [8.482, 1.668, 17.777], [5.163, 2.32, 17.66], [4.396, 5.587, 12.112], [9.782, 8.579, 15.775], [3.114, 0.562, 14.708], [3.254, 2.505, 15.388], [1.625, 2.141, 16.103], [1.282, 10.048, 15.122], [8.283, 3.256, 19.212], [4.468, 4.364, 13.517], [1.57, 1.769, 17.933], [8.347, 7.228, 16.615], [5.954, 4.331, 14.55], [10.248, 2.446, 18.135], [10.276, 5.619, 18.374], [6.557, 1.17, 18.268], [3.236, 5.448, 16.476], [9.054, 0.002, 17.792], [6.634, 6.928, 14.568], [6.854, 1.323, 13.122]]}, "structure_after_r2SCAN": {"cell_angstrom": [10.5, 10.5, 29.0], "elements": "Si O Si O O O O O O Si O O O O Si Si O Si O Si O O O O Si O Si Si O O Si O O Si Si Si O O O Si O Si O O O Si Si Si Si O O O O O O O O O O O Si Si O O Si O O Si O O O O O O O Hf Hf O O Hf O O O Hf O O Hf O Hf O O Hf O Hf O O Hf Hf O O Hf O O Hf O O O O Hf Hf Hf O O O O O Hf O Hf O O O O O O O O Hf Hf O O O Hf Hf Hf O O O O O O Hf Hf O O O Ti Ti O Hg O Ti O Hg O Ti Ti O O O O O Ti O O O", "tags": "0001010000110101000111100111100111110110010100100001100100011101111000111121211111212121212121111122121121212222111221222221121112212212122212221111111111111111111111", "positions_angstrom": [[9.522, 5.212, 6.457], [1.116, 10.161, 7.667], [8.882, 2.516, 6.45], [1.812, 9.857, 11.742], [2.77, 6.05, 5.624], [8.227, 3.096, 12.582], [8.828, 3.955, 5.673], [6.67, 3.954, 9.023], [2.35, 8.626, 5.742], [1.227, 9.735, 6.077], [0.176, 7.874, 12.43], [9.328, 5.561, 12.483], [7.623, 1.512, 6.183], [4.572, 7.919, 10.363], [9.323, 7.994, 6.396], [3.36, 4.398, 9.181], [2.025, 3.406, 5.362], [4.542, 7.228, 8.907], [2.175, 1.933, 7.412], [2.919, 0.418, 11.16], [8.722, 1.456, 10.561], [0.75, 1.852, 9.537], [2.387, 1.915, 11.552], [5.944, 7.46, 8.088], [6.15, 8.318, 6.708], [4.359, 0.081, 11.75], [9.31, 7.089, 11.976], [10.168, 8.074, 9.458], [2.845, 0.323, 9.521], [8.635, 5.38, 7.824], [1.447, 2.0, 5.955], [7.149, 10.276, 10.77], [6.184, 2.294, 10.935], [6.774, 7.99, 13.482], [9.277, 4.069, 11.807], [1.318, 2.83, 10.738], [1.71, 0.561, 5.234], [4.239, 3.086, 9.482], [5.276, 8.255, 12.773], [3.375, 7.465, 6.192], [9.518, 6.581, 5.614], [7.344, 1.308, 11.489], [7.717, 8.217, 6.289], [4.281, 5.694, 9.432], [3.365, 7.484, 7.818], [2.111, 4.739, 6.338], [1.502, 8.286, 11.582], [8.258, 4.146, 8.799], [6.875, 0.624, 7.349], [3.033, 4.495, 7.633], [9.944, 7.774, 7.902], [3.706, 0.888, 17.946], [0.237, 3.366, 11.795], [5.924, 9.937, 6.801], [8.842, 2.826, 8.048], [9.748, 9.579, 9.903], [4.935, 7.755, 5.737], [0.576, 4.932, 6.836], [10.242, 9.147, 5.708], [1.198, 7.902, 10.013], [8.455, 0.01, 9.784], [5.778, 2.688, 9.424], [5.98, 1.523, 8.341], [9.235, 7.09, 10.35], [4.326, 7.246, 11.844], [8.898, 4.319, 10.251], [8.092, 8.009, 12.526], [1.67, 0.915, 8.565], [10.326, 1.927, 6.078], [8.086, 10.448, 8.194], [2.048, 4.166, 10.11], [2.761, 7.464, 12.186], [10.627, 7.848, 17.719], [1.458, -0.468, 17.576], [1.748, 4.415, 23.358], [10.486, 3.842, 19.224], [8.754, 5.86, 21.828], [4.051, 3.247, 16.584], [5.216, 3.005, 19.148], [10.518, 9.447, 19.146], [3.636, 8.049, 18.05], [1.778, 5.443, 19.789], [6.997, 2.024, 21.352], [8.986, 6.717, 18.136], [1.742, 1.971, 23.295], [1.737, 8.377, 19.609], [3.497, 3.267, 22.934], [1.654, 0.459, 19.709], [6.998, 3.274, 22.938], [6.755, 3.226, 17.149], [5.252, 9.666, 23.354], [3.559, 4.063, 19.537], [10.495, 7.267, 21.337], [3.289, 9.746, 19.216], [3.3, 4.183, 14.408], [8.489, 4.163, 15.164], [7.137, 9.702, 19.289], [6.989, 4.129, 19.136], [7.002, 9.994, 21.541], [8.754, 9.672, 23.352], [1.784, 6.82, 18.223], [3.502, 4.738, 21.542], [8.854, 0.35, 19.709], [5.237, 6.814, 18.051], [10.498, 9.993, 21.531], [7.104, 5.66, 17.78], [3.496, 2.017, 21.346], [5.216, -0.386, 19.823], [5.252, 0.608, 21.832], [10.501, 8.521, 22.92], [1.749, 0.605, 21.82], [10.49, 2.021, 21.34], [5.433, 1.39, 15.509], [2.252, 6.437, 16.151], [8.761, 8.298, 19.369], [8.75, 1.979, 23.304], [5.252, 5.856, 21.831], [4.431, 2.222, 13.33], [3.503, 8.519, 22.924], [7.012, 7.272, 21.346], [3.505, 7.265, 21.342], [3.503, 9.99, 21.534], [5.246, 4.418, 23.362], [8.514, 1.476, 15.811], [1.991, 3.042, 18.938], [1.751, 7.224, 23.29], [8.73, 5.372, 19.734], [7.168, 5.482, 15.636], [7.554, 2.598, 14.492], [8.761, 7.228, 23.303], [7.0, 4.745, 21.549], [5.304, 5.578, 19.715], [8.749, 0.612, 21.826], [1.75, 5.852, 21.824], [5.21, 0.012, 13.543], [5.244, 1.974, 23.308], [6.492, 8.282, 18.054], [5.256, 7.225, 23.301], [8.751, 4.422, 23.359], [10.5, 4.739, 21.538], [3.486, 5.35, 17.986], [7.006, 8.522, 22.93], [10.497, 3.268, 22.93], [1.752, 9.666, 23.345], [5.081, 6.126, 16.131], [6.716, 9.289, 14.435], [8.707, 1.523, 17.627], [5.467, 1.932, 17.389], [4.662, 5.695, 12.209], [8.762, 9.216, 15.721], [3.408, 0.017, 14.447], [3.614, 2.167, 15.124], [2.002, 1.782, 15.928], [2.176, 9.487, 15.751], [8.596, 2.975, 19.015], [4.664, 4.048, 13.206], [1.834, 1.489, 17.747], [8.489, 6.983, 16.125], [6.024, 4.025, 14.378], [10.519, 2.17, 17.865], [10.545, 5.294, 17.911], [6.84, 0.781, 18.004], [3.491, 5.185, 16.067], [9.345, -0.266, 17.469], [6.741, 6.526, 14.053], [6.983, 1.043, 13.063]]}, "run_times": ["melt and quench of 2 cells with the learned potential PET-MAD, 64 runs (166 atoms): 3,304 to 5,383 s each on 4 vCPUs (AMD EPYC, Intel Xeon).", "r²SCAN relaxation, 123 runs (166 atoms): 114 to 1,283 s each on 16 vCPUs (AMD EPYC, Intel Xeon).", "HSE06 single point, 4 runs (166 atoms): 434 to 530 s each on 16 vCPUs (AMD EPYC)."]}